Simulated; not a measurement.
{"formula": "Au10Zn6Ga", "space_group": "P-31m", "property": "electric field gradients and quadrupole couplings", "method": {"name": "r²SCAN", "program": "dft", "known_error": "These runs use's own PAW data, which differ from the ground state's."}, "notes": ["The gradients are for atoms at rest. Vzz is the tensor's principal value of largest size. A coupling is the size of eQVzz/h, for the isotope's tabulated quadrupole moment Q (Stone, IAEA, INDC(NDS)-0833, 2021). A site's number counts its element's sites in the structure's order.", "Spin–orbit coupling is left out, which can move the gradients at and beside Au. In our tests it moved some heavy elements' by next to nothing, and Bi's in Bi₂Se₃ by over half."], "caution": "Some of these results are doubtful; see the notes after them.", "structure": {"cell": {"a": 7.684, "c": 5.472}, "sites": [["Au", "2c", "1/3", "2/3", 0], ["Au", "2d", "1/3", "2/3", 0.5], ["Au", "6k", 0.2737, 0, 0.3007], ["Zn", "6k", 0.3768, 0, 0.7876], ["Ga", "1a", 0, 0, 0]], "relaxed_in": "r²SCAN", "starting_structure": "a calculated one from the Alexandria database"}, "values": {"sites": {"Au1": {"Vzz_1e21_V_per_m2": -17.8, "asymmetry": 0.0, "Vzz_axis": "along c (towards a neighbouring Au)", "isotope": "197Au", "quadrupole_coupling_size_MHz": 235, "highest_NQR_line_MHz": 117}, "Au2": {"Vzz_1e21_V_per_m2": -14.2, "asymmetry": 0.0, "Vzz_axis": "along c (towards a neighbouring Au)", "isotope": "197Au", "quadrupole_coupling_size_MHz": 188, "highest_NQR_line_MHz": 93.9}, "Au3": {"Vzz_1e21_V_per_m2": -5.34, "asymmetry": 0.6, "Vzz_axis": "at right angles to c", "isotope": "197Au", "quadrupole_coupling_size_MHz": 70.6, "highest_NQR_line_MHz": 37.4}, "Zn": {"Vzz_1e21_V_per_m2": 3.63, "asymmetry": 0.29, "isotope": "67Zn", "quadrupole_coupling_size_MHz": 10.7, "highest_NQR_line_MHz": 3.16}, "Ga": {"Vzz_1e21_V_per_m2": -1.86, "asymmetry": 0.0, "isotope": "69Ga", "quadrupole_coupling_size_MHz": 7.7, "highest_NQR_line_MHz": 3.85}}}, "ground_state": {"method": "r²SCAN", "program": "dft", "energy_above_hull_meV_per_atom": 44, "magnetic_order": "none"}, "notes_on_the_results": {"notes": ["At Au3, a coarser mesh of k-points changes the gradient by 5%.", "By Löwdin's projections in the DFT code, Au1's d orbitals hold 9.77 electrons, and dxy + dx²−y² − (dxz + dyz)/2 − dz² is +0.02, with z along the axis of Vzz; Au2's d orbitals hold 9.78 electrons, and dxy + dx²−y² − (dxz + dyz)/2 − dz² is +0.03, with z along the axis of Vzz; Au3's d orbitals hold 9.77 electrons, and dxy + dx²−y² − (dxz + dyz)/2 − dz² is +0.01, with z along the axis of Vzz. These counts move charge from anions to cations, so they compare only between sites with like neighbours, and to about 0.03 electron. A positive imbalance makes Vzz more positive, but uneven p orbitals, which aren't counted, often outweigh it.", "The gradient at Au1, Au2 and Au3 is less sure than the known error says. Those of linear gold(I) were 11 to 38% too small, and those of square-planar gold(III) up to 1.9 mm/s off, most of all where the measured one is near zero.", "At Zn and Ga, a coarser mesh of k-points may change the gradient by up to a quarter, or by 0.04 × 10²¹ V/m² where it is small."]}, "run_times": {"this_property": ["r²SCAN single point with electric field gradients (17 atoms, 768 k-points): 2.9 min on 4 vCPUs (Intel Xeon).", "r²SCAN single point with electric field gradients on a coarser k-mesh as a check (17 atoms, 324 k-points): 31 s on 4 vCPUs (Intel Xeon).", "r²SCAN single point (17 atoms, 324 k-points): 22 s on 16 vCPUs (Intel Xeon).", "Together these used 19 vCPU-minutes."]}}